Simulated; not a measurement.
{"formula": "LiAg2PdCl6", "space_group": "P1", "property": "refractive index and optical absorption", "method": {"name": "r²SCAN by independent particles, moved to HSE06's gap, without excitons, local fields, phonons or spin–orbit coupling", "program": "dft", "known_error": "We have no test on magnets, and in our tests on 54 other crystals with direct gaps over 1.2 eV, it missed the refractive index measured below the gap by 3% on average."}, "notes": ["The onsets share the error of HSE06's gap. In our one test on a magnet of a 4d or 5d metal HSE06's gap was about 2 eV wider than the measured one, and in 44 magnetic insulators of 3d metals it missed by 0.7 eV on average.", "The remaining notes are on the crystal's structure and ground state.", "r²SCAN can choose the wrong magnetic order, or give one to a crystal that really has none."], "caution": "Some of these results are doubtful; see the notes after them.", "values": {"refractive_index_at_long_wavelengths": 2.23, "electronic_permittivity": 4.99, "refractive_index_at_589_nm": 2.16, "refractive_index_at_589_nm_by_polarisation": {"along c": 1.97, "at 44° from b": 2.22, "at 45° from a": 2.29}, "birefringence_at_long_wavelengths": 0.173, "birefringence_at_589_nm": 0.325, "abbe_number": null, "onset_of_direct_absorption_at_1_per_μm_eV": 1.74, "onset_above_band_gap_eV": 0.13, "onset_of_direct_absorption_at_10_per_μm_eV": 1.88, "direct_absorption_at_589_nm_per_μm": 12, "efficiency_of_an_ideal_solar_cell_0.5_μm_thick_by_direct_absorption_percent": 25.5}, "structure": {"cell": {"a": 6.414, "b": 6.569, "c": 6.706, "alpha": 62.38, "beta": 66.74, "gamma": 75.24}, "sites": [["Li", "1a", 0, 0, 0], ["Ag", "1a", 0.3793, 0.01, 0.2561], ["Ag", "1a", 0.7108, 0.6744, 0.8062], ["Pd", "1a", 0.6606, 0.3403, 0.4734], ["Cl", "1a", 0.4044, 0.0288, 0.8577], ["Cl", "1a", 0.4188, 0.6274, 0.5898], ["Cl", "1a", 0.4363, 0.3751, 0.2548], ["Cl", "1a", 0.8826, 0.3219, 0.691], ["Cl", "1a", 0.9028, 0.0337, 0.3786], ["Cl", "1a", 0.9121, 0.637, 0.0929]], "relaxed_in": "r²SCAN", "starting_structure": "a calculated one from the Alexandria database"}, "ground_state": {"method": "r²SCAN", "program": "dft", "energy_above_hull_meV_per_atom": 43, "magnetic_order": "antiferromagnetic"}, "notes_on_the_results": {"notes": ["Every transition is moved up by 1.00 eV, which makes the least direct gap 1.74 eV, as in HSE06. The band gap in HSE06 is 1.60 eV, and without phonons nothing is absorbed between the two.", "The transition across r²SCAN's least direct gap is weak: its Kane energy 2|p|²/m is 0.03 eV, as a mean over polarisations. No transition at that point up to 3.0 eV higher has a mean Kane energy of 1 eV.", "The polarisations' onsets lie close together: their spread, from where one reaches 1 per μm to where all do, is 0.03 eV.", "Up to 9 eV, the mean ε₂, smoothed by 0.1 eV, has peaks of 3.9 at 2.0 eV, 3.6 at 2.7 eV, 2.5 at 4.7 eV and 2.4 at 5.9 eV.", "Light of 589 nm lies above the direct gap, so the index there is the real part of a complex one, which we haven't tested and which can change fast with the wavelength. The mean index doesn't rise from 656 nm to 486, where it is 3.08 and 2.56, so it has no Abbe number.", "Sunlight (AM1.5G) offers 25.3 mA/cm² above the band gap of 1.60 eV, of which a film 500 nm thick on a mirror, with no reflection at its front, absorbs 21.3 by direct transitions. With only the radiative loss of a perfect absorber with that gap, a film's efficiency would be 25.5%. That is as uncertain as the absorption near the edge.", "The shift exceeds the gap that it corrects, so the strength of the absorption near the edge is uncertain. Where that absorption is strong, the index is uncertain too, even at long wavelengths. In a magnet one shift for all transitions is crude, and those within an ion's own shell, which colour many such crystals, are missing.", "The remaining notes are on the crystal's structure and ground state.", "Without a U, the gap in r²SCAN of a compound with moments on an open d shell can be several times too narrow."]}, "run_times": {"this_property": ["HSE06 single point with band energies (20 atoms, 24 k-points, bands at 6 k-points, spin-polarised): 2.2 min on 32 vCPUs (Intel Xeon).", "r²SCAN single point with independent-particle optics (20 atoms, 108 k-points, 196 bands, k·p interpolation between the k-points, spin-polarised): 3.8 min on 16 vCPUs (Intel Xeon).", "r²SCAN single point with independent-particle optics (20 atoms, 108 k-points, 1 k-point for the optics, 40 empty bands, spin-polarised): 2.1 min on 16 vCPUs (Intel Xeon).", "Together these used 2.7 vCPU-hours."]}}